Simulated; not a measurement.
{"material": "amorphous Ta₅₈Y₃₇Hf₅ oxide", "nominal_atomic_percent": {"Hf": 1.61, "O": 67.79, "Ta": 18.68, "Y": 11.92}, "how_its_cells_were_made": "The learned potential PET-MAD-S 1.6 cooled 6 melts of about 100 atoms (starting temperature 4200 to 4500 K) at 93 to 99 K/ps, with its pressure corrected to DFT's, to 45% of their starting temperature, and then to 300 K in a few ps. VASP, in r²SCAN+rVV10 without spin, then relaxed each glass's atoms and volume at 0 K. Springs kept the hot anions from pairing. So fast a quench leaves more disorder than a real glass has, and the composition may really crystallise or unmix.", "cell": "Number 6 of 6. One cell's values scatter about the glass's.", "atoms_in_the_cell": {"Hf": 2, "O": 67, "Ta": 18, "Y": 12}, "structure": {"method": "A learned potential's quench, last relaxed in r²SCAN+rVV10 by our DFT code.", "cubic_cell_side_angstrom": 10.975, "positions_angstrom": {"Hf": [[4.05, 4.22, 4.02], [4.5, 6.27, 8.76]], "O": [[6.95, 0.67, 1.73], [7.56, 6.51, 4.11], [7.46, 0.02, 8.6], [3.23, 6.0, 10.57], [8.2, 9.03, 2.6], [3.09, 10.56, 5.72], [5.74, 7.87, 5.33], [3.76, 0.38, 1.64], [0.64, 2.54, 4.04], [8.16, 7.07, 6.35], [7.27, 8.48, 8.32], [7.3, 2.99, 9.43], [5.49, 4.71, 1.42], [5.78, 2.47, 0.43], [5.09, 0.13, 9.9], [1.1, 8.97, 6.67], [8.26, 1.84, 6.44], [0.97, 3.69, 9.53], [0.32, 0.95, 6.86], [7.65, 0.07, 4.34], [10.29, 4.97, 3.17], [2.27, 9.89, 8.65], [10.22, 10.16, 8.93], [3.59, 3.04, 5.66], [9.61, 9.5, 5.53], [1.11, 10.82, 0.89], [2.09, 5.3, 4.49], [5.94, 2.84, 7.05], [6.24, 6.03, 7.63], [6.15, 4.37, 4.25], [7.99, 4.49, 0.48], [9.46, 1.58, 10.74], [4.6, 5.71, 5.46], [8.41, 3.02, 3.34], [0.02, 3.3, 1.2], [5.88, 6.17, 10.24], [10.81, 8.02, 3.15], [5.08, 10.2, 7.19], [0.45, 8.65, 10.49], [3.35, 5.01, 7.61], [0.27, 5.78, 10.76], [3.07, 3.48, 2.37], [9.94, 0.98, 2.47], [8.65, 7.33, 10.24], [4.5, 8.67, 3.04], [4.88, 4.01, 9.23], [0.19, 6.87, 5.32], [7.81, 4.41, 6.1], [7.0, 7.02, 1.58], [10.14, 7.46, 8.01], [5.0, 2.3, 3.45], [1.02, 10.48, 4.11], [6.37, 9.03, 10.83], [0.85, 1.05, 9.61], [8.95, 10.11, 0.52], [9.75, 2.71, 8.29], [1.73, 7.18, 8.8], [3.17, 2.41, 0.08], [1.61, 6.24, 1.8], [8.64, 5.01, 8.55], [4.5, 8.29, 8.74], [2.87, 1.94, 8.07], [4.18, 6.12, 3.06], [2.18, 8.06, 4.05], [1.08, 3.62, 6.73], [3.27, 7.63, 6.37], [2.86, 8.38, 0.76]], "Ta": [[4.02, 7.46, 4.43], [6.55, 5.88, 5.63], [7.92, 3.3, 7.62], [6.23, 4.3, 10.7], [5.93, 9.78, 8.81], [0.3, 8.9, 4.81], [7.89, 8.34, 0.61], [3.31, 9.38, 7.11], [10.3, 2.89, 2.87], [10.59, 0.07, 10.74], [0.7, 6.22, 3.49], [0.5, 8.71, 8.51], [4.34, 2.14, 1.64], [0.7, 2.45, 8.14], [8.35, 10.94, 2.6], [8.29, 6.91, 8.23], [1.58, 7.11, 10.86], [4.11, 3.24, 7.55]], "Y": [[7.24, 1.04, 10.54], [9.81, 3.99, 10.3], [1.5, 5.79, 6.69], [2.88, 0.38, 10.33], [1.97, 4.16, 0.51], [4.76, 7.1, 1.18], [7.53, 5.03, 2.6], [6.86, 2.28, 4.76], [2.5, 9.71, 2.46], [7.69, 8.61, 4.72], [1.86, 1.38, 5.4], [9.26, 0.09, 7.12]]}}, "density": {"method": "The volume that VASP's r²SCAN+rVV10 gave after the learned potential's quench.", "known_error": "It was 4% from the measured density (root mean square) in 45 oxide glasses and dense films.", "g_per_cm3": 7.23}, "thermal_conductivity": {"method": "Calculated by the harmonic theory of Allen and Feldman, in r²SCAN+rVV10 without spin, by our plane-wave PAW DFT code. That relaxed the cell's atoms again at its volume, to 0.003 eV/Å, and found its force constants by perturbation theory, at 500 eV and Γ. They were interpolated to 4×4×4 wavevectors, with the long-ranged forces of the Born charges. A mode's diffusivity sums its couplings to the others by the heat flux, and we gave that sum's delta function a Gaussian's standard deviation of 1.1 meV, which is four spacings of the lower half of the modes. The modes have Bose–Einstein statistics, and the structure is frozen at every temperature. Anharmonicity, the long free paths of sound waves, any electrons' heat and a film's interfaces are left out.", "known_error": "It usually reads low, and it failed its check on films. For about 55 bulk oxide glasses at room temperature, it gave a median 0.8 of the measured value, and 0.65 to 1.1 for eight in ten. About a quarter of those were measured as diffusivities, which we multiplied by our own heat capacities. For 19 oxide and nitride films the median was 0.8 too, but that range was 0.5 to 1.6, and it predicted the changes between one laboratory's films no better than assuming none. In–Zn and In–Ga–Zn oxides read 0.45 to 0.75, and no oxide of Hf or Zr could be checked. Other temperatures are nearly unchecked, and the cold values can be much lower still, as Si₃N₄'s was at 100 K.", "at_300_k_w_per_m_k": 0.754, "along_x_y_and_z_at_300_k_w_per_m_k": [0.763, 0.73, 0.77], "by_temperature_w_per_m_k": {"100 K": 0.393, "150 K": 0.532, "200 K": 0.631, "250 K": 0.703, "300 K": 0.754, "400 K": 0.82, "500 K": 0.857, "600 K": 0.879}}, "dielectric_response": {"method": "Perturbation theory in r²SCAN+rVV10 by our DFT code, on a shifted 2×2×2 mesh, with the ions' part from the harmonic modes at Γ. One soft mode can dominate that part in a cell.", "known_error": "These weren't themselves checked against measurements. In 356 oxide cells both constants were a median 2% above those of a method in VASP, whose static constant erred by about 25% against measured oxides. That one was 1.6 to 1.8 times too high for five of nine films with much La or Zr, and only 0.4 to 0.6 of the four highest measured constants, those of Nb₂O₅, SrTa₂O₆, LaLuO₃ and a bismuth borate.", "electronic_dielectric_constant": 4.18, "static_dielectric_constant": 18.9, "mean_born_charges_e": {"Hf": 5.04, "O": -2.41, "Ta": 5.68, "Y": 4.07}}, "run_times": ["r²SCAN+rVV10 relaxation, perturbation theory with a field and Allen–Feldman sums in our DFT code (99 atoms): 608 s on 16 vCPUs (AMD EPYC)."]}